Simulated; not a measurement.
{"formula": "Ba2MgSi2O7", "space_group": "C2/c", "property": "point defect", "of": {"defect": "Li on Mg's site"}, "method": {"name": "HSE06 supercell at one k-point, with the atoms held where r²SCAN left them after a search in PBEsol, and corrected for its size", "program": "VASP 6.6.1, with our DFT code for the band gap and the permittivities, and pydefect 0.10.1 for the correction", "known_error": "Only two deep acceptors' levels were checked, which were 0.06 and 0.13 eV deeper than measured; it binds localised holes less deeply than our study in r²SCAN, by up to 2 eV in the widest gaps."}, "notes": ["Charges from +1 to −1 were calculated, in a supercell of 72 atoms whose images lie 9.6 Å apart. There, at one mean-value k-point, away from Γ, VASP relaxed nine defect structures with PBEsol, and then, with r²SCAN, the best at each charge that the defect held. A relaxation stops, often at its first step in the second functional, once it is predicted to gain under 4 meV more in the first or 8 meV in the second, and that gain is counted. One that runs out of steps may have up to 50 meV left. The size correction (after Kumagai and Oba) uses a static permittivity of 7.3 to 9.7 by axis.", "The remaining notes are on the crystal's structure and ground state.", "The gap in r²SCAN is typically 20 to 30% too narrow, by our tests."], "caution": "Some of these results are doubtful; see the notes after them.", "values": {"stable_charges": null, "transition_levels": null}, "structure": {"cell": {"a": 8.429, "b": 10.739, "c": 8.463, "beta": 110.77}, "sites": [["Ba", "8f", 0.2264, 0.0437, 0.4742], ["Mg", "4e", 0, 0.7417, 0.25], ["Si", "8f", 0.1145, 0.2835, 0.1367], ["O", "4e", 0, 0.3343, 0.25], ["O", "8f", 0.0291, 0.3523, 0.9551], ["O", "8f", 0.1105, 0.1337, 0.132], ["O", "8f", 0.1983, 0.1567, 0.7673]], "relaxed_in": "r²SCAN", "starting_structure": "a calculated one from the Materials Project"}, "ground_state": {"method": "r²SCAN", "program": "our DFT code", "energy_above_hull_meV_per_atom": 0, "magnetic_order": "none"}, "notes_on_the_results": {"notes": ["VASP then ran HSE06 on three of the defect's structures and on the perfect cell, with the atoms held. Those are the states that were stable in r²SCAN or might become so, and the hybrid hasn't tested any other charge. The valence-band top is the perfect cell's highest level, moved by r²SCAN's step from its k-point to the true top, and the gap of 6.3 eV is HSE06's by our DFT code.", "Its levels in HSE06 aren't settled, since not every run finished soundly.", "Counting from the valence-band top, the study from r²SCAN's energies, in the same gap, has (0/−1) at 1.75 eV. That study's energy at a charge of 0 isn't plain r²SCAN's, whose self-interaction tends to spread a carrier. The trapped hole's energy is taken from its orbital, as calculated in the same structure without that carrier.", "These further numbers aren't settled. By HSE06's own states, at 0 and −1, (0/−1) lies 1.01 eV above the valence-band top.", "Another form of this crystal is 1 meV per atom lower, so this one may be unstable to a distortion that this supercell can't hold."]}, "run_times": {"this_property": ["Our DFT code, r²SCAN single point (24 atoms, 30 k-points): 12 s on 4 vCPUs (AMD EPYC).", "Our DFT code, HSE06 single point with band energies (24 atoms, 18 k-points, bands at 1 k-point): 72 s on 16 vCPUs (AMD EPYC).", "Our DFT code, r²SCAN single point with band energies (24 atoms, 63 k-points, bands at 4 k-points): 9 s on 16 vCPUs (AMD EPYC).", "Our DFT code, r²SCAN DFPT Γ-point phonons, permittivity and Born charges with their ground state (24 atoms, 30 k-points, further k-points of its own for the field's response): 49 s on 16 vCPUs (AMD EPYC).", "pydefect, finite-size charge corrections, 16 runs: 2 s each on 4 vCPUs, summing to 32 s.", "Its runs, timed or not, include those on the perfect crystal, and the semilocal search for the defect's structures."]}}